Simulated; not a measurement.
{"formula": "La3CSe2", "space_group": "C2/c", "property": "relaxed structure and formation energy", "method": {"name": "r²SCAN+rVV10", "program": "dft"}, "notes": ["A learned potential took the relaxation's first steps, and DFT finished it. No distortion of lower symmetry was looked for, except any that an order of spins or orbitals brings, so the crystal may be unstable against one.", "The hull is built from a list of measured and predicted phases of these elements, in the same method. Most of those were relaxed by a learned potential and then loosely by DFT, which in a few left the potential's cell as it was.", "The states at the Fermi level are averaged over about 0.1 eV.", "A label such as La1 counts that element's sites, in the structure's order."], "values": {"formation_energy_eV_per_atom": -1.591, "energy_above_hull_meV_per_atom": 34, "cohesive_energy_eV_per_atom": 5.89, "band_gap_eV": 0.0, "states_at_fermi_level_per_eV_per_atom": 0.34, "unenhanced_sommerfeld_coefficient_mJ_per_K2_per_mol_of_atoms": 0.81, "density_g_per_cm3": 6.25, "volume_Å3_per_atom": 25.98, "magnetic_order": "none", "dimensions_of_bonding": 3, "is_polar": false, "nearest_neighbours_Å": {"La–C": 2.54, "La–Se": 3.02}, "neighbours": {"La1": "2 C at 2.54 and 3.48 Å, 4 Se at 3.02 Å and 4 La at 3.90 Å [LaC₂Se₄ octahedron, uneven bonds, angles 84 to 96°]", "La2": "2 C at 2.71 and 2.72 Å (97° apart), 4 Se (1 at 3.04, 1 at 3.05 and 2 at 3.12 Å) and 5 La (1 at 3.58, 2 at 3.90 and 2 at 4.04 Å) [LaC₂Se₄ octahedron, angles 81 to 102°]", "C": "6 La (5 at 2.54 to 2.72 and 1 at 3.48 Å)", "Se": "6 La at 3.02 to 3.12 Å"}, "lowest_mixture_of_other_formulas": [{"formula": "La6CSe5", "space_group": "C2/m", "share_of_atoms": 0.714, "formation_energy_eV_per_atom": -1.952, "structure_is_by_analogy": true}, {"formula": "La2C2Se", "space_group": "C2/c", "share_of_atoms": 0.179, "formation_energy_eV_per_atom": -1.157, "structure_is_from": "Alexandria"}, {"formula": "La2C", "space_group": "R-3m", "share_of_atoms": 0.107, "formation_energy_eV_per_atom": -0.22, "structure_is_by_analogy": true}], "energy_above_that_mixture_meV_per_atom": 34}, "structure": {"cell": {"a": 13.431, "b": 6.026, "c": 8.076, "beta": 107.44}, "sites": [["La", "4e", 0, 0.032, 0.25], ["La", "8f", 0.1397, 0.4996, 0.57], ["C", "4e", 0, 0.4538, 0.25], ["Se", "8f", 0.1748, 0.0006, 0.0874]], "relaxed_in": "r²SCAN+rVV10", "before_relaxation": {"source": "a calculated one from the Alexandria database", "space_group": "C2/c", "cell": {"a": 13.468, "b": 6.059, "c": 8.101, "beta": 107.45}, "sites": [["La", "4e", 0, 0.0337, 0.25], ["La", "8f", 0.1394, 0.4993, 0.5702], ["C", "4e", 0, 0.4514, 0.25], ["Se", "8f", 0.1749, 0.0005, 0.0876]]}}, "notes_on_the_results": {"notes": ["Through its 2 C and 4 Se, each La shares edges with 12 La, and corners with 6 La (La–C/Se–La 163 to 180°).", "The formation energy is relative to double hcp La, graphite and trigonal Se.", "Another structure of this formula, one from Alexandria in space group Fddd, lies 29 meV per atom below the crystal. That structure has a formation energy of −1.620 eV per atom and 25.7 Å³ per atom, and is listed with 24 atoms in its primitive cell. On its own mesh of k-points, that structure's gap is zero in r²SCAN+rVV10.", "No lower state came from starting with parallel spins."], "on_the_method": {"known_error": "On compounds with a large volume per atom in our tests, it missed measured formation enthalpies by 0.06 eV per atom and volumes by 1.7% on average. Its competing phases and elements may have used any of our builds. Put on one zero, their energies agreed within 0.13 meV per atom in nine of ten, but about one magnetic run in fifty ended in another state."}}, "run_times": {"relaxation_and_ground_state": ["The learned potential PET-MAD, first guess at the structure, which DFT may not use (12 atoms): 10 s on 4 vCPUs (Intel Xeon).", "r²SCAN+rVV10 single point (12 atoms, 36 k-points, spin-polarised): 32 s on 4 vCPUs (Intel Xeon).", "r²SCAN+rVV10 single point, 4 runs (12 atoms): from 7 s (120 k-points, light settings) to 16 s (288 k-points) on 16 vCPUs (Intel Xeon), summing to 47 s.", "r²SCAN+rVV10 relaxation (12 atoms, 135 k-points, 5 steps): 15 s on 16 vCPUs (Intel Xeon).", "r²SCAN+rVV10 single point with band energies (12 atoms, 180 k-points, bands at 206 k-points): 28 s on 16 vCPUs (Intel Xeon).", "Together these used 27 vCPU-minutes."]}}